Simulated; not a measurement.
{"formula": "LiNiH3", "space_group": "Pm-3m", "property": "electric field gradients and quadrupole couplings", "method": {"name": "r²SCAN", "program": "dft", "known_error": "In our tests on 74 crystals, 83 quadrupole couplings of various elements lay typically 10% from the measured ones, and within 25% four times in five, though small ones can be far off."}, "notes": ["The gradients are for atoms at rest. Vzz is the tensor's principal value of largest size. A coupling is the size of eQVzz/h, for the isotope's tabulated quadrupole moment Q (Stone, IAEA, INDC(NDS)-0833, 2021).", "Our tests had no ²H."], "structure": {"cell": {"a": 3.216}, "sites": [["Li", "1a", 0, 0, 0], ["Ni", "1b", 0.5, 0.5, 0.5], ["H", "3c", 0, 0.5, 0.5]], "relaxed_in": "r²SCAN", "starting_structure": "a calculated one from the Materials Cloud three-dimensional crystals database, as copied in the data set Massive Atomic Diversity"}, "values": {"sites": {"Li": {"Vzz_1e21_V_per_m2": 0.0}, "Ni": {"Vzz_1e21_V_per_m2": 0.0}, "H": {"Vzz_1e21_V_per_m2": 1.28, "asymmetry": 0.0, "Vzz_axis": "along ⟨100⟩ (towards a neighbouring Ni)", "isotope": "2H", "quadrupole_coupling_size_MHz": 0.088, "highest_NQR_line_MHz": 0.066}}}, "ground_state": {"method": "r²SCAN", "program": "dft", "energy_above_hull_meV_per_atom": 0, "magnetic_order": "none"}, "notes_on_the_results": {"notes": ["Among the atoms of H, Vzz lies along 3 different directions."]}, "run_times": {"this_property": ["r²SCAN single point with electric field gradients, 2 runs (5 atoms): 4 s (5,488 k-points) and 6 s (11,664 k-points) on 4 vCPUs (AMD EPYC)."]}}